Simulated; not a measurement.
{"formula": "NaScPuBr6", "space_group": "P-31c", "property": "relaxed structure and formation energy", "method": {"name": "r²SCAN+U (U = 1 eV on Pu)", "program": "dft", "known_error": "On 18 oxides and halides of Np and Pu in our tests, each left out of the fit of its elements' energies, it missed measured formation enthalpies by 0.04 eV per atom on average, but, partly against estimated enthalpies, it put some halides 0.05 to 0.27 too low."}, "notes": ["A learned potential took the relaxation's first steps, and DFT finished it. No distortion of lower symmetry was looked for, except any that an order of spins or orbitals brings, so the crystal may be unstable against one.", "The values with spin–orbit coupling rest on a further run, with no atom moved and the spins started along c. All the others leave it out.", "The hull is built from a list of measured and predicted phases of these elements, in the same method. Most of those were relaxed by a learned potential and then loosely by DFT, which in a few left the potential's cell as it was.", "The energies of the metals with a U, and of O₂, F₂ and Cl₂, each have a shift that is fitted to measured formation enthalpies.", "The density takes Pu's mass number as 244.", "Our list of phases has no other structure of this formula, so none was compared.", "The moments on plutonium are the spins alone, without the orbital moment, which opposes the spin and is usually as large or larger. The real moments on plutonium, and their order, may be quite different, or they may vanish. With five 5f electrons plutonium's real moment is about 1 μB at most, and with six it is zero, so a larger spin here doesn't mean a larger real moment.", "Plutonium has no stable isotope, so this crystal is radioactive.", "The formation energy isn't corrected for spin–orbit coupling.", "In our tests on NpO₂ and PuO₂, the gap in r²SCAN+U was 0.9 to 1.4 eV too narrow (against the measured gaps in McCleskey et al., J. Appl. Phys. 113, 013515, 2013).", "r²SCAN+U can choose the wrong magnetic order, or give one to a crystal that really has none."], "caution": "Some of these results are doubtful; see the notes after them.", "values": {"formation_energy_eV_per_atom": -1.905, "energy_above_hull_meV_per_atom": 10, "band_gap_eV": 0.42, "gap_is_direct": true, "least_direct_gap_eV": 0.42, "density_g_per_cm3": 4.52, "volume_Å3_per_atom": 32.28, "magnetic_order": "ferromagnetic", "kind_of_order_is_decided_in_this_method": false, "net_moment_μB_per_formula_unit": 6.0, "band_gap_with_spin_orbit_eV": 0.39, "dimensions_of_bonding": 3, "is_polar": false, "nearest_neighbours_Å": {"Sc–Br": 2.7, "Pu–Br": 2.97, "Na–Br": 3.01}, "neighbours": {"Na": "6 Br at 3.01 Å [NaBr₆ octahedron]", "Sc": "6 Br at 2.70 Å [ScBr₆ octahedron]", "Pu": "6 Br at 2.97 Å [PuBr₆ octahedron, angles 81 to 94°]", "Br": "1 Sc at 2.70 Å, 1 Pu at 2.97 Å and 1 Na at 3.01 Å"}, "lowest_mixture_of_other_formulas": [{"formula": "NaSc2Br6", "space_group": "P31c", "share_of_atoms": 0.5, "formation_energy_eV_per_atom": -1.888, "structure_is_by_analogy": true}, {"formula": "Pu2Br5", "space_group": "P2_1/m", "share_of_atoms": 0.389, "formation_energy_eV_per_atom": -1.983, "structure_is_by_analogy": true}, {"formula": "NaBr", "space_group": "Fm-3m", "share_of_atoms": 0.111, "formation_energy_eV_per_atom": -1.807, "structure_is_from": "the Materials Project"}], "energy_above_that_mixture_meV_per_atom": 10}, "structure": {"cell": {"a": 7.178, "c": 13.022}, "sites": [["Na", "2b", 0, 0, 0], ["Sc", "2c", "1/3", "2/3", 0.25], ["Pu", "2d", "2/3", "1/3", 0.25], ["Br", "12i", 0.0295, 0.3621, 0.1284]], "relaxed_in": "r²SCAN+U (U = 1 eV on Pu)", "before_relaxation": {"source": "a calculated one from the Alexandria database", "space_group": "P-31c", "cell": {"a": 7.174, "c": 13.366}, "sites": [["Na", "2b", 0, 0, 0], ["Sc", "2c", "1/3", "2/3", 0.25], ["Pu", "2d", "2/3", "1/3", 0.25], ["Br", "12i", 0.0267, 0.3623, 0.131]]}}, "notes_on_the_results": {"notes": ["Through its 6 Br, Na shares corners with 6 Sc and 6 Pu. Through its 6 Br, Sc shares edges with 3 Pu, and corners with 6 Na. Through its 6 Br, Pu shares edges with 3 Sc, and corners with 6 Na.", "The formation energy is relative to bcc Na, hcp Sc (ferromagnetic in r²SCAN, unlike the real metal; the moments lower that metal by about 40 meV per Sc atom), Pu's fitted energy and solid Br₂.", "The magnetic order is undecided, since the lowest states are too close to rank with confidence.", "An order of the f orbitals strains the crystal by up to 0.7% and shifts atoms by up to 0.08 Å, which is averaged out in the structure that is given. Before that averaging, Pu has 6 Br at 2.94 to 3.00 Å.", "Occupations of the f shells' natural orbitals, out of 1 for each spin, with U = 1 eV on Pu: Pu, majority 1.00, 0.99 × 4, 0.65, 0.03 and minority 0.02 × 3, 0.01 × 3, 0.00. These 5f orbitals are found without spin–orbit coupling, which would mix them, so the real states are combinations of them.", "The electrons with a U may settle in several states, and this is the lowest that a search found in this cell. The orbitals with a U have less symmetry than the starting structure, and the atoms were free to follow.", "The band gap is direct, at L. Both edges of the gap belong to the majority spin. The valence bands are as high at Γ, to within 0.01 eV.", "Spin–orbit coupling changes the gap by at most a third, and on average narrows the direct gaps by under a third of the least one, so the bands are taken not to be inverted by it."]}, "run_times": {"relaxation_and_ground_state": ["The learned potential PET-OMat, first guess at the structure, which DFT may not use (18 atoms): 8 s on 4 vCPUs (Intel Xeon).", "r²SCAN+U single point, 9 runs (18 atoms, spin-polarised): from 69 s (12 k-points, light settings) to 16 min (16 k-points) on 4 vCPUs (Intel Xeon), summing to 48 min.", "r²SCAN+U single point, 14 runs (spin-polarised): from 39 s (18 atoms, 32 k-points, light settings) to 35 min (72 atoms, 20 k-points) on 16 vCPUs, summing to 62 min.", "r²SCAN+U search for the lowest filling of the orbitals, 3 runs (18 atoms, spin-polarised, light settings): from 42 s (4 k-points) to 23 min (2×2×2 k-mesh) on 4 vCPUs (Intel Xeon), summing to 32 min.", "r²SCAN+U single point, with its SCF unconverged (18 atoms, 32 k-points, spin-polarised): 12 min on 4 vCPUs (Intel Xeon).", "r²SCAN+U relaxation, 6 runs (18 atoms, spin-polarised): from 4.2 min (80 k-points, 2 steps) to 14 min (32 k-points, 12 steps) on 16 vCPUs, summing to 40 min.", "r²SCAN+U single point with band energies, 3 runs (18 atoms, spin-polarised): from 59 s (24 k-points, bands at 14 k-points) to 3.5 min (80 k-points, bands at 99 k-points) on 16 vCPUs (Intel Xeon), summing to 7.0 min.", "r²SCAN+U+SOC single point with band energies, 2 runs (18 atoms, 24 k-points): 5.8 min (bands at 14 k-points) and 52 min (with a search for the band edges over many further k-points) on 16 vCPUs (Intel Xeon).", "Together these used 51 vCPU-hours."]}}